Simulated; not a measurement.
{"formula": "ScPt6Zn5", "space_group": "Cmmm", "property": "relaxed structure and formation energy", "method": {"name": "r²SCAN", "program": "our DFT code", "known_error": "On alloys and other crystals with few anions or none in our tests, it missed measured formation enthalpies by 0.05 eV per atom and volumes by 1.5% on average. Its competing phases and elements may have used any of our builds. Put on one zero, their energies agreed within 0.13 meV per atom in nine of ten, but about one magnetic run in fifty ended in another state."}, "notes": ["A learned potential took the relaxation's first steps, and DFT finished it. No distortion of lower symmetry was looked for, except any that an order of spins or orbitals brings, so the crystal may be unstable against one.", "The values with spin–orbit coupling rest on a further run, with no atom moved. All the others leave it out. In our tests on six compounds, our DFT code and VASP differed by 0.01 eV per atom on average in the coupling's effect on the formation energy.", "The hull is built from a list of measured and predicted phases of these elements, in the same method. Most of those were relaxed by a learned potential and then loosely by DFT, which in a few left the potential's cell as it was.", "In our tests the cohesive energies of 22 transition metals missed by 0.4 eV per atom on average, and a compound carries its elements' errors in proportion.", "The states at the Fermi level are averaged over about 0.1 eV.", "A label such as Pt1 counts that element's sites, in the structure's order.", "The formation energy is relative to hcp Sc (ferromagnetic in r²SCAN, unlike the real metal; the moments lower that metal by about 40 meV per Sc atom), fcc Pt and hcp Zn.", "Our list of phases has no other structure of this formula, so none was compared."], "structure": {"cell": {"a": 4.063, "b": 12.209, "c": 7.085}, "sites": [["Sc", "2a", 0, 0, 0], ["Pt", "4l", 0, 0.5, 0.2568], ["Pt", "8n", 0, 0.1685, 0.2564], ["Zn", "2d", 0, 0, 0.5], ["Zn", "4i", 0, 0.3293, 0], ["Zn", "4j", 0, 0.3355, 0.5]], "relaxed_in": "r²SCAN", "before_relaxation": {"source": "a calculated one from the Alexandria database", "space_group": "Cmmm", "cell": {"a": 4.123, "b": 12.317, "c": 7.125}, "sites": [["Sc", "2a", 0, 0, 0], ["Pt", "4l", 0, 0.5, 0.2552], ["Pt", "8n", 0, 0.1685, 0.2558], ["Zn", "2d", 0, 0, 0.5], ["Zn", "4i", 0, 0.3301, 0], ["Zn", "4j", 0, 0.3356, 0.5]]}}, "values": {"formation_energy_eV_per_atom": -0.771, "energy_above_hull_meV_per_atom": 10, "cohesive_energy_eV_per_atom": 4.56, "band_gap_eV": 0.0, "states_at_fermi_level_per_eV_per_atom": 0.25, "unenhanced_sommerfeld_coefficient_mJ_per_K2_per_mol_of_atoms": 0.59, "density_g_per_cm3": 14.58, "volume_Å3_per_atom": 14.64, "magnetic_order": "none", "formation_energy_with_spin_orbit_eV_per_atom": -0.738, "band_gap_with_spin_orbit_eV": 0.0, "states_at_fermi_level_with_spin_orbit_per_eV_per_atom": 0.26, "dimensions_of_bonding": 3, "is_polar": false, "nearest_neighbours_Å": {"Pt–Zn": 2.65, "Sc–Pt": 2.73}, "neighbours": {"Sc": "8 Pt (4 at 2.73 and 4 at 2.74 Å) and 4 Zn at 2.91 Å [cuboctahedron]", "Pt1": "6 Zn (2 at 2.65, 2 at 2.66 and 2 at 2.77 Å), 2 Sc at 2.73 Å and 4 Pt at 2.89 Å [cuboctahedron]", "Pt2": "7 Zn (3 at 2.67, 2 at 2.68 and 2 at 2.73 Å), 1 Sc at 2.74 Å and 4 Pt (2 at 2.84 and 2 at 2.89 Å) [cuboctahedron]", "Zn1": "8 Pt (4 at 2.66 and 4 at 2.68 Å) and 4 Zn at 2.86 Å [cuboctahedron]", "Zn2": "8 Pt (2 at 2.68, 4 at 2.73 and 2 at 2.77 Å), 2 Zn at 2.81 Å and 2 Sc at 2.91 Å [cuboctahedron]", "Zn3": "8 Pt (2 at 2.65 and 6 at 2.67 Å) and 4 Zn (2 at 2.86 and 2 at 2.91 Å) [cuboctahedron]"}, "lowest_mixture_of_other_formulas": [{"formula": "ScPt4Zn3", "space_group": "I4/mmm", "share_of_atoms": 0.667, "formation_energy_eV_per_atom": -0.854, "structure_is_by_analogy": true}, {"formula": "PtZn", "space_group": "P4/mmm", "share_of_atoms": 0.333, "formation_energy_eV_per_atom": -0.632, "structure_is_from": "the Materials Project"}], "energy_above_that_mixture_meV_per_atom": 10}, "notes_on_the_results": {"notes": ["The relaxed crystal is itself among the listed phases, one from Alexandria.", "No lower state came from starting with parallel spins."]}, "run_times": {"relaxation_and_ground_state": ["The learned potential PET-MAD, first guess at the structure, which DFT may not use (12 atoms): 10 s on 4 vCPUs (AMD EPYC).", "Our DFT code, r²SCAN single point, 5 runs (12 atoms): from 12 s (192 k-points, light settings) to 28 s (192 k-points, spin-polarised, light settings) on 4 vCPUs, summing to 1.8 min.", "Our DFT code, r²SCAN relaxation, 2 runs (12 atoms, 4 steps): 11 s (216 k-points) and 16 s (480 k-points) on 16 vCPUs (AMD EPYC).", "Our DFT code, r²SCAN single point with band energies (12 atoms, 240 k-points, bands at 204 k-points): 15 s on 16 vCPUs (AMD EPYC).", "Our DFT code, r²SCAN single point with density of states (12 atoms, 96 k-points, 768-point k-mesh for the density of states): 12 s on 16 vCPUs (AMD EPYC).", "Our DFT code, r²SCAN+SOC single point with density of states (12 atoms, 96 k-points, 768-point k-mesh for the density of states): 29 s on 16 vCPUs (AMD EPYC).", "Together these used 30 vCPU-minutes."]}}